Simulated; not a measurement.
{"fragment": "Ru(cod)(CO)3", "formula": "RuC11H12O3", "covered_by": "H*, 16 in the cell, or 10.1 a nm²", "abbreviations": {"cod": "1,5-cyclooctadiene, C8H12"}, "face": "Ru(0001)", "about": "Part of a network of reactions for the thermal atomic layer deposition of Ru on itself. The slab was cut from the crystal at rev-vdW-DF2's lattice (a = 2.711, c = 4.276 Å), and is 6.4 Å thick, with its lowest 50% of atoms held. In rev-vdW-DF2's tests of this slab with Cl, CO and an adatom, a finer k-mesh than the energies' moved an energy of adsorption by up to 0.01 eV (0.5%), a wider cell (where the site was the same) by 0.01 eV (0.6%), and more held layers by 0.07 eV (3.3%), where the percentages are of those energies' mean size.", "method": "Plane-wave PAW DFT in our DFT code. rev-vdW-DF2 made the structures and vibrations, from starts that learned potentials proposed, and r²SCAN+rVV10, optB88-vdW and RPBE are single points on those structures. optB88-vdW is close kin to rev-vdW-DF2, so their agreement shows little. RPBE has no dispersion, so it binds large fragments too weakly, to the slab and to each other. A star marks what is adsorbed. Energies are electronic, with no zero-point energy unless they say so. PET-MAD ran with D3 dispersion. The slab is Ru100, with its lowest 50 atoms held, in a cell of 1.59 nm² by 27.5 Å, with a dipole correction. Its k-mesh is 2×2 shifted for structures and 3×3 shifted for energies, which are extrapolated from a Gaussian smearing of 0.2 eV. Each energy had a search for lower electronic states. rev-vdW-DF2's also tested for a magnet, and the other methods have spin only where it found one. In a bond or a structure the slab's atoms are marked (s) and the layer's (l), and z is from the slab's highest atom under the layer alone. Atoms count as bonded within 1.22 times the sum of their covalent radii plus 0.1 Å, and hollows of different stacking aren't told apart. Wavenumbers are with the slab held still, so by the reduced mass the stretch of a bond to one of its atoms is too low, by up to about half where that atom is much the lighter. The layer is held still too, so the stretch of a heavy atom's bond to one of its light atoms can be several times too low. The layer's copies are spectators, and whatever the equation names is added to them. Every structure has that same count, which stay whole on the slab but are arranged anew, and its energy is taken against the layer alone, as its own search arranged it, which needn't be the lowest way. What is added can squeeze the spectators into the rest of a small cell, which can cost more than on a wide face at this coverage. Only a metal atom that is added, bare or in a complex, may bond to spectators, and not if one of its ligands is their like. Any other bond to one counts as another species, and so as another step. Whether such a layer would form, or last at a process's temperature, isn't tested here.", "the_layer_alone_in_rev-vdW-DF2": {"copies_by_their_bonds": {"H to 3 Ru": 16}}, "known_errors": ["Against 9 binding energies of H, O and small molecules on Ru, Rh and Ir, derived from measurements, the mean absolute error was 0.33 eV (29% of the mean size) in rev-vdW-DF2, 0.49 (43%) in r²SCAN+rVV10, 0.33 (29%) in optB88-vdW and 0.29 (25%) in RPBE. In rev-vdW-DF2, all of them were too strong. RPBE's error is mostly that of NH₃ and two alkanes, which it binds too weakly or not at all. In rev-vdW-DF2, 7 differences between them of over 0.2 eV (0.61 on average) were 25% off, and 100% had the right sign. So rev-vdW-DF2 missed our pass mark (0.2 eV and 25%, with differences under 50% off and 85% right in sign). Trends between faces are barely tested. No measured case had a halogen, a precursor or a large ligand, or was on Mo or a compound.", "In all 26 whole reactions that were checked against tabulated enthalpies (of metal halides, carbonyls and RuO₄), all four methods put the way from the gaseous precursor to the film too far uphill, by a mean 1.6 to 1.9 eV a molecule (47% to 57% of the mean size). Their spread doesn't show this error, and how it's shared among the steps is unknown.", "That check is of clean faces. Among spectators only two values were checked, water's binding among O on Ru and CO's barrier to burning among O on Rh (with 0.44 of a layer, against the measured 0.5), and the mean absolute error was 0.18 eV (20% of the mean size) in rev-vdW-DF2, 0.33 (37%) in r²SCAN+rVV10, 0.18 (21%) in optB88-vdW and 0.27 (30%) in RPBE. These are too few for a pass.", "A lower arrangement may exist. A fragment that is no step's reactant has seldom had such a start.", "Of 161 random states and tops on covered faces, a search twice as long from another seed found one lower by over 0.1 eV for 29 (18%), by 1.12 eV at most, and only a higher one for 25. It found one for 1 of the 2 that had none.", "In 14 random cases with no spin in the narrower cells, VASP's r²SCAN+rVV10 gave the saddles' heights over their two ends within 0.008 eV of this program's on average (1.0% of their mean size), and 0.04 eV at worst."], "search": "The learned potential PET-MAD relaxed 56 starts, and then 32 changes to the lowest. The starts brought the free molecule down onto the layer or into a hole in it, or took its poses from the clean face, so a lower form may lie behind a barrier. Some were set aside, as it broke up (1 start). Another learned potential relaxed the lowest again. DFT relaxed 5 of the proposed structures.", "reaction": "Ru(cod)(CO)3(g) → Ru(cod)(CO)3*", "its_energy_eV": {"covered": {"rev-vdW-DF2": -3.45, "r²SCAN+rVV10": -4.06, "optB88-vdW": -3.25, "RPBE": -0.63, "range": "3.43 eV, 120% of their mean size (0.81 eV without RPBE)", "signs": "agree"}, "clean": {"rev-vdW-DF2": -4.11, "r²SCAN+rVV10": -4.78, "optB88-vdW": -3.94, "RPBE": -1.34}}, "rise_from_the_clean_face_eV": {"rev-vdW-DF2": 0.66, "r²SCAN+rVV10": 0.72, "optB88-vdW": 0.68, "RPBE": 0.7, "range": "0.06 eV, 9% of their mean size (0.06 eV without RPBE)", "signs": "agree"}, "entrance": "PET-MAD pressed the molecule through the layer onto the slab and lifted it off in several ways, and DFT relaxed only the highest point of the lowest one or two, with the height of its centre held and springs that keep its bonds from stretching far, which can raise it. A point whose layer then moved by over 0.8 Å is passed over, so the easiest way in may be lower. It lay 2.8 Å from the slab, and at -0.65 eV against the free molecule in rev-vdW-DF2. So no clear barrier over the gas was seen, but the potential may hide one further in.", "in_rev-vdW-DF2": {"bonded": "Ru to 3 Ru; C to 3 Ru (×3); O to 1 Ru (×2)", "bonded_on_the_clean_face": "Ru to 2 Ru; C to 3 Ru (×2); C to 2 Ru; O to 1 Ru", "bonds_to_the_slab_Å": {"Ru1–Ru(s)": [2.77, 2.79, 2.92], "C22–Ru(s)": [2.18, 2.22, 2.23], "O23–Ru(s)": [2.16], "C24–Ru(s)": [2.01, 2.11, 2.16], "C26–Ru(s)": [2.17, 2.2, 2.3], "O27–Ru(s)": [2.14]}, "own_bonds_Å": {"Ru1–C2": 2.23, "Ru1–C4": 2.23, "C2–C4": 1.41, "C4–C6": 1.52, "C6–C9": 1.55, "Ru1–C12": 2.39, "C9–C12": 1.5, "Ru1–C14": 2.4, "C12–C14": 1.38, "C14–C16": 1.51, "C2–C19": 1.51, "C16–C19": 1.54, "Ru1–C22": 2.02, "C22–O23": 1.25, "C24–O25": 1.22, "Ru1–C26": 1.95, "C26–O27": 1.26}, "bader_charge_e": -1.07, "bader_charges_e": {"Ru1": 0.7, "C2": -0.08, "C4": -0.11, "C6": 0.06, "C9": 0.06, "C12": -0.09, "C14": -0.08, "C16": 0.05, "C19": 0.05, "C22": 0.39, "O23": -1.06, "C24": 0.52, "O25": -1.09, "C26": 0.4, "O27": -1.07}, "work_function_eV": {"the_layer_alone": 5.28, "with_it": 4.44}, "wavenumbers_cm-1": "55 65 80 102 113 129 139 152 164 191 200 216 228 239 275 280 294 314 332 343 351 369 382 406 409 416 451 462 468 498 545 563 668 680 765 783 818 835 845 858 881 962 976 982 1004 1006 1057 1087 1155 1168 1176 1214 1219 1235 1285 1291 1324 1330 1361 1369 1388 1405 1422 1425 1438 1461 1471 1538 1544 2902 2911 2947 2956 2985 2987 3002 3020 3029 3039 3055 3072", "to_the_nearest_spectators_Å": ["H15–H(l) 2.17", "O27–H(l) 2.36", "C24–H(l) 2.65"], "structure_Å": "Ru1 0.00 0.00 2.42; C2 1.19 0.92 4.07; H3 1.69 1.79 3.64; C4 -0.18 1.05 4.39; H5 -0.65 2.00 4.11; C6 -0.88 0.28 5.49; H7 -1.67 0.92 5.92; H8 -0.16 0.10 6.31; C9 -1.52 -1.05 5.04; H10 -1.55 -1.76 5.88; H11 -2.57 -0.87 4.75; C12 -0.81 -1.70 3.89; H13 -1.44 -2.25 3.17; C14 0.55 -1.88 3.81; H15 0.92 -2.59 3.07; C16 1.53 -1.48 4.90; H17 1.03 -1.57 5.88; H18 2.35 -2.21 4.90; C19 2.12 -0.07 4.72; H20 2.44 0.33 5.70; H21 3.03 -0.14 4.11; C22 0.14 1.83 1.58; O23 0.15 2.98 2.07; C24 -2.51 0.23 1.43; O25 -2.41 0.23 2.65; C26 1.63 -0.70 1.61; O27 2.67 -1.26 2.04; Ru(s) 0.28 -1.46 0.06; Ru(s) -1.09 0.90 0.04; Ru(s) 1.64 0.93 0.19; Ru(s) 0.27 3.32 -0.06; Ru(s) -2.41 -1.41 0.03; Ru(s) -3.77 0.93 0.03; Ru(s) 3.02 -1.44 -0.06; H(l) 0.28 -3.04 1.05; H(l) 4.54 -2.32 1.04; H(l) -3.80 2.51 1.03"}, "notes_on_the_results": {"doubts": ["Ru(cod)(CO)3* has a ligand that touches its Ru only by another atom than the usual C, which is 2.71 Å away.", "Ru(cod)(CO)3* on the clean face has a ligand that touches its Ru only by another atom than the usual C, which is 2.65 Å away.", "Ru(cod)(CO)3* on the clean face has a ligand that touches its Ru only by another atom than the usual C, which is 2.76 Å away."]}, "run_times": ["a search for a fragment's layers with the learned potential PET-MAD (138 atoms): 2,236 s on 16 vCPUs (AMD EPYC).", "anneals by molecular dynamics, and relaxations with a learned potential, and not DFT (116 atoms): 110 s on one shared H100.", "relaxations with a learned potential, and not DFT, 2 runs (116 to 143 atoms): 1 to 3 s each on one shared H100.", "rev-vdW-DF2 relaxation of a slab in our DFT code, 10 runs (116 to 143 atoms): 65 to 1,656 s each on 16 vCPUs (AMD EPYC, Intel Xeon).", "rev-vdW-DF2 single point on a slab in our DFT code, with a search for lower electronic states, 5 runs (116 to 143 atoms): 39 to 1,335 s each on 16 vCPUs (AMD EPYC, Intel Xeon).", "a search for a fragment's poses with the learned potential PET-MAD (127 atoms): 1,693 s on 16 vCPUs (Intel Xeon).", "a search for a fragment's poses among spectators with the learned potential PET-MAD (143 atoms): 2,205 s on 16 vCPUs (Intel Xeon).", "r²SCAN+rVV10 single point on a slab in our DFT code, with a search for lower electronic states, 3 runs (116 to 143 atoms): 326 to 1,283 s each on 16 vCPUs (AMD EPYC, Intel Xeon).", "optB88-vdW single point on a slab in our DFT code, with a search for lower electronic states, 3 runs (116 to 143 atoms): 128 to 276 s each on 16 vCPUs (AMD EPYC, Intel Xeon).", "RPBE single point on a slab in our DFT code, with a search for lower electronic states, 3 runs (116 to 143 atoms): 71 to 269 s each on 16 vCPUs (AMD EPYC, Intel Xeon).", "rev-vdW-DF2 force constants of an adsorbate by finite differences in our DFT code, 5 runs (143 atoms): 1,156 to 7,315 s each on 16 vCPUs (AMD EPYC, Intel Xeon).", "rev-vdW-DF2 relaxation with a molecule's height held in our DFT code, with the learned potential PET-MAD choosing the steps, 2 runs (143 atoms): 805 to 1,928 s each on 16 vCPUs (Intel Xeon).", "a run of our DFT code that needed more memory (143 atoms): 1,348 s on 16 vCPUs (Intel Xeon).", "rev-vdW-DF2 single point on a slab in our DFT code, with a search for lower electronic states (143 atoms): 614 s on 32 vCPUs (Intel Xeon)."]}